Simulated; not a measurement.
{"formula": "SnTe2S6", "space_group": "C2/m", "property": "band gap under pressure", "method": {"name": "r²SCAN+rVV10, from cells of slightly less and more volume with the shape and atoms relaxed, at 0 K", "program": "dft", "known_error": "In our tests of r²SCAN on nine mostly stiff crystals without moments, the gap's dE/d ln V was on average 1.0 eV from the measured one and its dE/dP 7 meV per GPa, though a soft crystal's error per GPa can be many times that."}, "notes": ["Its molecules, chains or layers are only weakly bound to one another, so the modulus, and any slope per GPa, is rough.", "The slopes leave out spin–orbit coupling, which can change them.", "The remaining notes are on the crystal's structure and ground state.", "Without spin–orbit coupling, a narrow gap in r²SCAN+rVV10 of a compound of Sb, Te, Hg or Tl can be too wide as well as too narrow."], "caution": "Some of these results are doubtful; see the notes after them.", "values": {"gap_slope_with_pressure_meV_per_GPa": -26.0, "gap_slope_with_log_volume_eV": 0.66, "least_direct_gap_slope_with_log_volume_eV": 1.04, "hydrostatic_bulk_modulus_GPa": 25.3}, "structure": {"cell": {"a": 16.111, "b": 3.753, "c": 7.366, "beta": 100.21}, "sites": [["Sn", "2a", 0, 0, 0], ["Te", "4i", 0.3361, 0, 0.6772], ["S", "4i", 0.1585, 0, 0.0524], ["S", "4i", 0.1547, 0, 0.5658], ["S", "4i", 0.4973, 0, 0.7528]], "relaxed_in": "r²SCAN+rVV10", "starting_structure": "a calculated one from the Alexandria database"}, "ground_state": {"method": "r²SCAN+rVV10", "program": "dft", "energy_above_hull_meV_per_atom": 63, "band_gap_eV": 0.88, "band_gap_with_spin_orbit_eV": 0.81, "magnetic_order": "none"}, "notes_on_the_results": {"notes": ["With 2% less and more volume (steps of 0.02 in ln V), and the shape and atoms relaxed, the pressure changes by +0.57 and −0.45 GPa, which is a bulk modulus of 25.3 GPa. Each 1% of volume changes a by 0.46%, b by 0.12% and c by 0.54%, and the angles too.", "The r²SCAN+rVV10 gap changes by −13 meV when squeezed and by +13 meV when stretched, so dE/d ln V is 0.66 eV and dE/dP is −26.0 meV per GPa.", "The least direct gap changes by −21 meV when squeezed and by +21 meV when stretched, so its dE/d ln V is 1.04 eV and its dE/dP is −41.1 meV per GPa.", "Its elastic constants didn't settle whether the structure is mechanically stable, and these results are for it with its symmetry kept.", "A slope of under 1 eV in the volume is within the method's error, so even its sign is unsure."]}, "run_times": {"this_property": ["r²SCAN+rVV10 relaxation in a fixed cell, 9 runs (9 atoms, 200 k-points): from 9 s (1 step) to 21 s (6 steps) on 16 vCPUs, summing to 2.4 min.", "r²SCAN+rVV10 single point with band energies, 3 runs (9 atoms, 120 k-points): from 5 s (bands at 52 k-points) to 7 s (bands at 51 k-points) on 16 vCPUs (AMD EPYC), summing to 18 s.", "Together these used 42 vCPU-minutes."]}}